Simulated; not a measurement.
{"formula": "C10H10BiN11", "space_group": "Cmc2_1", "property": "refractive index and optical absorption", "method": {"name": "r²SCAN+rVV10 by independent particles, moved to HSE06's gap, without excitons, local fields, phonons or spin–orbit coupling", "program": "dft", "known_error": "In our tests on three crystals of molecules or rare-gas atoms the refractive index was 6 to 9% too high, partly because their relaxed cells are denser than the measured ones."}, "notes": ["Local fields, which are strong in a molecule or a molecular ion, would lower the index most along its bonds, and can halve the birefringence. If p, d or f levels of Bi form a band edge, spin–orbit coupling mixes them, which can brighten a weak or forbidden transition, though not one that parity forbids.", "The onsets rest on HSE06's gap, which is too narrow in such crystals, and leave out excitons, which lower a real edge and so take back much of that error, or reverse it. In our two tests, that gap lay 0.3 and 0.4 eV above the measured edge of absorption.", "Coordinates of k are in the reciprocal axes of the conventional cell.", "The remaining notes are on the crystal's structure and ground state.", "r²SCAN makes azides too stable beside N₂. So an azide can seem stable though the real one would release energy by giving off N₂.", "Without spin–orbit coupling, the gap in r²SCAN+rVV10 of a compound of Pb, Bi or Po can be far wider than the real one, as it is in PbTe and Bi₂Te₃.", "With spin–orbit coupling a gap in r²SCAN+rVV10 is usually too narrow, so it needn't be nearer the real one than the gap without."], "caution": "Some of these results are doubtful; see the notes after them.", "values": {"refractive_index_at_long_wavelengths": 1.91, "electronic_permittivity": 3.66, "refractive_index_at_589_nm": 1.98, "refractive_index_at_589_nm_by_polarisation": {"along a": 2.15, "along b": 1.9, "along c": 1.87}, "birefringence_at_long_wavelengths": 0.25, "birefringence_at_589_nm": 0.283, "abbe_number": 19, "onset_of_direct_absorption_at_1_per_μm_eV": 4.02, "onset_above_band_gap_eV": 0.09, "onset_of_direct_absorption_at_10_per_μm_eV": 4.56, "direct_absorption_at_589_nm_per_μm": 0, "efficiency_of_an_ideal_solar_cell_0.5_μm_thick_by_direct_absorption_percent": 0.0}, "structure": {"cell": {"a": 21.804, "b": 10.509, "c": 6.215}, "sites": [["Bi", "4a", 0, 0.1356, 0.0114], ["C", "8b", 0.1076, 0.3088, 0.2732], ["C", "8b", 0.1466, 0.2693, 0.9347], ["C", "8b", 0.1609, 0.3703, 0.336], ["C", "8b", 0.2015, 0.3286, 0.9853], ["C", "8b", 0.2088, 0.3804, 0.1897], ["N", "4a", 0, 0.2605, 0.705], ["N", "4a", 0, 0.3743, 0.7362], ["N", "4a", 0, 0.4829, 0.7556], ["N", "8b", 0.0652, 0.0062, 0.8066], ["N", "8b", 0.1007, 0.2596, 0.0764], ["N", "8b", 0.115, 0.0209, 0.3766], ["N", "8b", 0.1628, 0.0489, 0.4377], ["H", "8b", 0.0695, 0.2971, 0.384], ["H", "8b", 0.1386, 0.2273, 0.7773], ["H", "8b", 0.1644, 0.4091, 0.4968], ["H", "8b", 0.238, 0.3349, 0.8678], ["H", "8b", 0.2513, 0.4277, 0.233]], "relaxed_in": "r²SCAN+rVV10", "starting_structure": "a measured one from the Crystallography Open Database"}, "ground_state": {"method": "r²SCAN+rVV10", "program": "dft", "energy_above_hull_meV_per_atom": 345, "magnetic_order": "none"}, "notes_on_the_results": {"notes": ["Every transition is moved up by 0.79 eV, which makes the least direct gap 4.02 eV, as in HSE06. The band gap in HSE06 is 3.94 eV, and without phonons nothing is absorbed between the two.", "The transition across r²SCAN+rVV10's least direct gap, at a point near k = (0, 0.4, 0.19), is weak: its Kane energy 2|p|²/m is 0.06 eV, as a mean over polarisations (0.00 along a, 0.15 along b and 0.04 along c). The first transition at that point whose mean Kane energy is 1 eV or more lies 1.08 eV higher.", "The polarisations' onsets lie close together: their spread, from where one reaches 1 per μm to where all do, is 0.01 eV.", "Up to 11 eV, the mean ε₂, smoothed by 0.1 eV, has peaks of 7.4 at 5.6 eV, 7.0 at 6.4 eV and 1.1 at 8.6 eV.", "Spin–orbit coupling, which is left out, narrows the least direct gap by 0.49 eV, and may move the onsets by as much."]}, "run_times": {"this_property": ["HSE06 single point with band energies (64 atoms, 9 k-points, bands at 7 k-points): 62 s on 16 vCPUs (Intel Xeon).", "r²SCAN+rVV10 single point with independent-particle optics (64 atoms, 24 k-points, 12-point k-mesh for the optics, 285 bands, k·p interpolation between the k-points): 61 s on 16 vCPUs (Intel Xeon).", "r²SCAN+rVV10 single point with independent-particle optics (64 atoms, 24 k-points, 1 k-point for the optics, 93 empty bands): 56 s on 16 vCPUs (Intel Xeon).", "Together these used 48 vCPU-minutes."]}}